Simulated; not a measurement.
{"material": "rutile TiO₂ with 1 Pb for Ti and 2 interstitial H in 8 formula units, in the lowest arrangement found, stress-free", "wanted": "its permittivity, soft modes and gap, as a capacitor's dielectric", "series": ["rutile TiO₂ with 1 M for Ti and 2 interstitial H in 8 formula units, in the lowest arrangement found, stress-free: M changes", "rutile TiO₂ with 1 Pb for Ti in 8 formula units, made neutral, in the lowest arrangement found, stress-free: what makes it neutral changes", "rutile TiO₂ with n times 1 Pb for Ti and 2 interstitial H, in the lowest arrangement found, stress-free: the share changes"], "method": "Plane-wave PAW DFT in VASP 6.6.1 (a patched build, r10 and r13), at 0 K and without spin, in a neutral periodic cell, Ti₇PbH₂O₁₆. It has a cutoff of 600 eV, mostly the GW potentials, a correction for Pulay stress, and 16 k-points, moved a quarter of a step off Γ. The learned potential PET-MAD relaxed all 79 distinct arrangements of the added and missing atoms. It then searched for distortions from 222 shaken starts, and PBEsol relaxed its lowest 5 minima and went on from the lowest. The arrangements had two searches, of which the second and longer favoured symmetric ones, and replaced the first only if PBEsol put it 3 meV per formula unit lower. Each functional relaxed the atoms and the lattice itself, and went on downhill wherever a vibration at Γ was unstable, alone or with a strain, whose stiffness was taken from the learned potential. So only distortions with this cell's period were tried. Since the functionals then had different forms of the rutile cell, PBEsol relaxed another functional's form too. That gave no minimum of this phase over 0.5 meV per formula unit below the one that each functional already had, which may be such a form itself. Force constants are by central differences: along all 75 directions in PBEsol, and along the soft and polar ones (16 in r²SCAN+rVV10 and 33 in the LDA) in the others, with PBEsol's between the rest. Optical permittivities and Born charges are by perturbation theory, which VASP doesn't have for meta-GGAs. So each permittivity that is labelled r²SCAN+rVV10 has that functional's structure and forces, but PBEsol's optical part and Born charges on that structure. For fields of 1 MV/cm, the atoms are relaxed at fixed strain under the field's forces on their zero-field Born charges, with the symmetry that the field leaves. Gaps are on a finer mesh through Γ. A hybrid's is for the r²SCAN+rVV10 structure, as PBEsol's gap there plus the hybrid's change from it on a coarse mesh. The dielectric-dependent hybrid is PBE0 with its share of exact exchange set to 1 over PBEsol's mean optical permittivity there.", "definitions": "Permittivities are relative and at fixed strain, for one domain with classical ions at 0 K, and have no part from moving walls, hopping defects or carriers. a, b and c are the conventional axes of the ideal rutile structure, as this cell deforms them. Where it shears them, values along a, b and c are along the three perpendicular directions that lie nearest to them. A mean is a third of the trace. A numerical range is for every force constant being 0.1 eV/Å² stiffer or softer, and a permittivity is given as over a value where a direction that carries a dipole is too flat to resolve. The permittivity between two fields is the change in electric displacement over the change in field, each applied to the relaxed cell. An axis's soft mode is the lowest transverse vibration that gives at least a tenth of the ions' permittivity along it, or else the one that gives most. Where several give about a tenth, a slight change in the forces can change which that is. A negative frequency is an imaginary one. A polar distortion is one that allows a polarisation which the ions on their ideal sites wouldn't, and may be only a dopant's off-centring. Shifts are from the nearest ideal sites, less the anions' mean shift. Their polarisation has no part from the electrons, and includes that of the atoms that move around a dopant or vacancy, which isn't ferroelectricity. Space groups hold within 0.012 Å, and coordinations are Hoppe's effective ones. A cell's framework is the bonds of the cations on Ti's sites, up to 1.3 times each one's mean length. The cell counts as its phase while it keeps most of the ideal framework's bonds, gains few others, and keeps roughly its shape, so it may be tilted, distorted, or rebuilt around a dopant.", "known_errors": ["Against measurements, where the first method is judged by marks that were set beforehand. In these checks alone, a cell with any polar distortion counts as having a 1/ε of 0, since none of the measured crystals is ferroelectric.", "1/ε of rutile, anatase, SnO₂ and GeO₂ at room temperature, in r²SCAN+rVV10, PBEsol and the LDA: 7 values are off by a mean 27%, 31% and 21%, or with signs −23%, −31% and −19% (mark 20%). That misses.", "1/ε of rutile, titanates and BaZrO₃ under 50 K, in r²SCAN+rVV10, PBEsol and the LDA: 6 values are off by a mean 32%, 49% and 31%, or with signs −27%, −49% and −2.7% (mark 20%). That misses.", "1/ε between undoped oxides or their axes, in r²SCAN+rVV10, PBEsol and the LDA: 20 changes are off by 23%, 24% and 26% of their mean size (mark 50%); the sign is right in 20, 20 and 20 of 20 (mark 80%). That passes. Scored again afterwards, with each polar cell's own permittivity: 20 changes are off by 24%, 26% and 26% of their mean size; the sign is right in 20, 19 and 20 of 20.", "1/ε with doping or alloying, in rutile, perovskites and MgO, where Al in rutile has only a sign, in r²SCAN+rVV10, PBEsol and the LDA: 7 changes are off by 132%, 122% and 136% of their mean size (mark 50%); the sign is right in 8, 5 and 7 of 10 (mark 80%). That misses. Scored again afterwards, with each polar cell's own permittivity: 7 changes are off by 62%, 72% and 63% of their mean size; the sign is right in 8, 6 and 7 of 10.", "SrTiO₃'s permittivity between ±1 MV/cm at room temperature, from a fit that is probably extrapolated, and which of two directions in rutile a field lowers more, in r²SCAN+rVV10, PBEsol and the LDA: 1 value is off by 39%, 54% and 17%, or with signs 39%, 54% and 17% (mark 30%); the sign is right in 1, 1 and 1 of 1 (mark 100%). That misses.", "Undoped oxides' soft modes at room temperature, in r²SCAN+rVV10, PBEsol and the LDA: 11 values are off by a mean 17%, 27% and 15%, or with signs −14%, −27% and −9% (mark 15%). That misses.", "Undoped oxides' lattice constants at room temperature, in r²SCAN+rVV10, PBEsol and the LDA: 12 values are off by a mean 0.2%, 0.3% and 1.2%, or with signs −0.2%, −0.3% and −1.2% (mark 0.5%). That passes.", "Undoped oxides' optical permittivity, which for the first method is PBEsol's on its structure, in r²SCAN+rVV10, PBEsol and the LDA: 7 values are off by a mean 15%, 16% and 15%, or with signs 15%, 16% and 15% (mark 10%). That misses.", "Undoped oxides' gaps, mostly optical ones, in HSE06, the dielectric-dependent hybrid, r²SCAN+rVV10, PBEsol and the LDA: 18 values are off by a mean 8%, 6%, 29%, 42% and 40%, or with signs −2.6%, 3.0%, −29%, −42% and −40% (mark 10%); 11 changes are off by 38%, 20%, 38%, 48% and 43% of their mean size (mark 50%); the sign is right in 10, 11, 10, 9 and 10 of 11 (mark 80%). That passes.", "Undoped rutile TiO₂ is much too soft here. Its permittivity in r²SCAN+rVV10 is about 270 along a and 440 along c, against a measured 90 and 167 at room temperature, and 115 and 251 at 4 K (Samara and Peercy). So it probably turns polar too readily with strain or dopants. In PBEsol even the stress-free crystal distorts, by its vibration at (½, ½, ¼), which the real one doesn't.", "A ferroelectric cell's permittivity is that of one frozen domain. So a dopant or strain that makes it more polar can lower it here, and yet raise it at room temperature, by bringing the Curie point nearer. No such permittivity has a check against measurements.", "A finer k-mesh moved a soft mode's force constant by up to 0.1 eV/Å² in rutile, anatase and SrTiO₃, which is about 3% of a permittivity of 100, and 30% of one of 1,000. Equivalent axes can differ by as much. Four cases were repeated whole on finer meshes, which moved their gaps by under 1%.", "In the first 63 repeats in Quantum ESPRESSO, with other potentials, PBEsol's 1/ε differed by a median 3%. Soft crystals differed more: KTaO₃'s permittivity was about 330 here and 2,500 there, and BaO's 109 and 75.", "A doped cell is one arrangement, and not an average over them. So the arrangement, and the cell's shape, can decide the sign of a change, and of a trend with the share.", "The learned potential slightly favours polar forms. Of the first 135 cells that were searched again from another seed, two ended lower, by 1 and 4 meV per formula unit. "], "doubts": ["Some of these results are doubtful; see the notes after them."], "static_permittivity_along_a_b_c": {"r²SCAN+rVV10": [37.0, 42.1, 38.5], "PBEsol": [39.0, 43.9, 40.8], "LDA": [41.9, 51.9, 46.6]}, "mean_static_permittivity": {"r²SCAN+rVV10": 39.2, "PBEsol": 41.2, "LDA": 46.8}, "principal_static_permittivities": {"r²SCAN+rVV10": [17.4, 38.5, 61.6], "PBEsol": [17.3, 40.8, 65.7], "LDA": [25.8, 46.6, 67.9]}, "optical_permittivity_along_a_b_c": {"PBEsol on the r²SCAN+rVV10 structure": [5.92, 6.23, 6.81], "PBEsol": [5.84, 6.13, 6.75], "LDA": [6.56, 7.08, 7.35]}, "along b (the most polarisable axis in PBEsol)": {"static_permittivity's_numerical_range": {"r²SCAN+rVV10": [40.8, 43.8], "PBEsol": [42.2, 46.4], "LDA": [50.8, 53.0]}, "permittivity_between_fields_of_±1_MV_per_cm": {"r²SCAN+rVV10": 41.9, "PBEsol": 43.7, "LDA": 51.5}, "polarisation_gained_in_each_field_uC_per_cm2": {"r²SCAN+rVV10": [3.69, 3.56], "PBEsol": [3.88, 3.69], "LDA": [4.54, 4.4]}, "energy_stored_in_each_field_J_per_cm3": {"r²SCAN+rVV10": [1.84, 1.76], "PBEsol": [1.95, 1.81], "LDA": [2.27, 2.18]}}, "soft_mode_along_a_b_c_per_cm": {"r²SCAN+rVV10": [221, 221, 160], "PBEsol": [50, 221, 154], "LDA": [213, 125, 125]}, "its_share_of_the_ions'_permittivity": {"r²SCAN+rVV10": [0.14, 0.2, 0.11], "PBEsol": [0.11, 0.4, 0.12], "LDA": [0.34, 0.11, 0.1]}, "the_cell's_lowest_and_highest_optical_vibration_per_cm": {"PBEsol": [50, 3486]}, "gap_eV": {"r²SCAN+rVV10": 2.05, "PBEsol": 1.92, "LDA": 1.16, "HSE06": 2.91, "dielectric-dependent hybrid": 2.97}, "dielectric-dependent_hybrid's_share_of_exact_exchange": 0.158, "space_group": {"r²SCAN+rVV10": "Cm, whose arrangement is itself polar", "PBEsol": "Cm, whose arrangement is itself polar", "LDA": "Cm, whose arrangement is itself polar"}, "a_b_c_A": {"r²SCAN+rVV10": [4.818, 5.053, 3.004], "PBEsol": [4.856, 5.089, 2.986], "LDA": [4.598, 4.931, 3.008]}, "angles_deg": {"r²SCAN+rVV10": [90.0, 90.0, 98.9], "PBEsol": [90.0, 90.0, 99.7], "LDA": [90.0, 90.0, 95.5]}, "volume_per_formula_unit_A3": {"r²SCAN+rVV10": 36.13, "PBEsol": 36.37, "LDA": 33.94}, "mean_polar_shift_of_Ti_along_a_b_c_A": {"r²SCAN+rVV10": [0.004, -0.015, 0.0], "PBEsol": [0.008, -0.024, 0.0], "LDA": [-0.02, 0.007, 0.0]}, "polarisation_of_the_ions'_shifts_by_formal_charges_uC_per_cm2": {"r²SCAN+rVV10": 2.6, "PBEsol": 2.5, "LDA": 5.1}, "what_explains_them_in_r²SCAN+rVV10": {"by_element": {"Ti": {"mean_bond_A": 1.926, "shortest_bond_A": 1.812, "coordination": 5.2, "largest_shift_A": 0.54, "mean_PBEsol_born_charge_along_a_b_c_e": [5.28, 5.65, 6.2]}, "Pb": {"mean_bond_A": 2.41, "shortest_bond_A": 2.343, "coordination": 5.6, "largest_shift_A": 0.41, "mean_PBEsol_born_charge_along_a_b_c_e": [3.09, 3.52, 4.15]}, "O": {"largest_shift_A": 0.47, "mean_PBEsol_born_charge_along_a_b_c_e": [-2.58, -2.75, -3.01]}, "H": {"mean_bond_A": 0.97, "shortest_bond_A": 0.97, "coordination": 1.0, "largest_shift_A": 0.26, "mean_PBEsol_born_charge_along_a_b_c_e": [0.62, 0.46, 0.34]}}, "framework's_bonds": {"ideal": 48, "lost": 3, "new": 0}, "valence_edge": {"over_the_mean_potential_at_the_oxygen_cores_eV": 123.31, "elements'_shares": {"O": 0.53, "Pb": 0.31, "Ti": 0.16}}, "conduction_edge": {"over_the_mean_potential_at_the_oxygen_cores_eV": 125.37, "elements'_shares": {"Ti": 0.96}}}, "changes": {"from": "rutile TiO₂, stress-free", "1000 over the mean static permittivity": {"r²SCAN+rVV10": 22.4, "PBEsol": 22.2, "LDA": 17.3, "methods_agree_on_the_sign": "yes"}, "the permittivity between fields of ±1 MV/cm along the most polarisable axis": {"r²SCAN+rVV10": -262.1, "PBEsol": -371.3, "LDA": -220.5, "methods_agree_on_the_sign": "yes"}, "the gap, in eV": {"r²SCAN+rVV10": -0.16, "PBEsol": 0.05, "LDA": -0.68, "HSE06": -0.49, "dielectric-dependent hybrid": -0.03, "methods_agree_on_the_sign": "no"}}, "r²SCAN+rVV10_structure": {"cell_A": [[4.421, 4.658, 0.0], [5.184, -5.42, 0.0], [-4.802, 0.381, -6.008]], "fractional_positions": {"Ti": "0.3670 0.9319 0.7284; 0.1205 0.5545 0.2500; 0.8886 0.4535 0.7716; 0.2526 0.2567 0.5042; 0.9984 0.0025 0.9958; 0.7372 0.7134 0.4807; 0.5065 0.4827 0.0193", "Pb": "0.6183 0.0711 0.2500", "O": "0.3568 0.1800 0.7367; 0.4028 0.5698 0.7822; 0.0525 0.7313 0.4868; 0.4352 0.7354 0.4853; 0.1240 0.3130 0.2500; 0.1238 0.9846 0.2500; 0.1999 0.5001 0.0147; 0.8706 0.0376 0.7178; 0.8701 0.6934 0.7633; 0.5722 0.3042 0.5645; 0.9957 0.3058 0.5679; 0.6164 0.4319 0.2500; 0.2577 0.9896 0.9355; 0.6778 0.9879 0.9321; 0.6386 0.7599 0.2500; 0.8157 0.4945 0.0132", "H": "0.0043 0.0890 0.7077; 0.5466 0.6314 0.7923"}}, "notes_on_the_results": {"doubts": ["The rutile cell ends in another form in PBEsol than in the LDA, so their values are for different structures, in which some distances differ by about 0.5 Å or more, even at one volume."]}, "run_times": ["a search with the learned potential PET-MAD, 2 runs (26 atoms): 171 to 194 s each on 16 vCPUs (AMD EPYC, Intel Xeon).", "a search with the learned potential PET-MAD, 2 runs (26 atoms): 189 to 227 s each on 32 vCPUs (Intel Xeon).", "PBEsol relaxation in VASP, 14 runs (26 atoms): 219 to 1,221 s each on 16 vCPUs (AMD EPYC, Intel Xeon).", "PBEsol forces on displaced atoms in VASP, 13 runs (26 atoms): 620 to 1,309 s each on 16 vCPUs (AMD EPYC, Intel Xeon).", "r²SCAN+rVV10 relaxation in VASP, 4 runs (26 atoms): 935 to 1,902 s each on 16 vCPUs (AMD EPYC, Intel Xeon).", "PBEsol permittivity and Born charges by perturbation theory in VASP, 3 runs (26 atoms): 1,461 to 1,475 s each on 16 vCPUs (AMD EPYC, Intel Xeon).", "r²SCAN+rVV10 forces on displaced atoms in VASP, 10 runs (26 atoms): 831 to 2,123 s each on 16 vCPUs (AMD EPYC, Intel Xeon).", "LDA relaxation in VASP, 4 runs (26 atoms): 181 to 1,205 s each on 16 vCPUs (AMD EPYC, Intel Xeon).", "LDA forces on displaced atoms in VASP, 10 runs (26 atoms): 108 to 1,401 s each on 16 vCPUs (AMD EPYC, Intel Xeon).", "r²SCAN+rVV10 relaxation under constant forces in VASP, 2 runs (26 atoms): 1,633 to 2,013 s each on 16 vCPUs (AMD EPYC).", "r²SCAN+rVV10 levels on a fine mesh in VASP (26 atoms): 638 s on 16 vCPUs (AMD EPYC).", "PBEsol relaxation under constant forces in VASP, 2 runs (26 atoms): 385 to 386 s each on 16 vCPUs (AMD EPYC).", "PBEsol levels on a fine mesh in VASP, 3 runs (26 atoms): 293 to 433 s each on 16 vCPUs (AMD EPYC).", "LDA permittivity and Born charges by perturbation theory in VASP (26 atoms): 1,368 s on 16 vCPUs (AMD EPYC).", "LDA relaxation under constant forces in VASP, 2 runs (26 atoms): 281 to 320 s each on 16 vCPUs (AMD EPYC).", "LDA levels on a fine mesh in VASP (26 atoms): 332 s on 16 vCPUs (AMD EPYC).", "HSE06 single point in VASP, 2 runs (26 atoms): 1,146 to 1,393 s each on 32 vCPUs (AMD EPYC).", "dielectric-dependent hybrid single point in VASP (26 atoms): 961 s on 32 vCPUs (AMD EPYC)."]}